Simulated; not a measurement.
{"formula": "Zr3Fe4Si4", "space_group": "Immm", "property": "altermagnetism and spin splitting", "method": {"name": "r²SCAN", "program": "dft", "known_error": "Its classing of a given order agreed with a second analysis for all 137 antiferromagnets in our tests, so it is as sure as the calculated order and structure."}, "notes": ["The remaining notes are on the crystal's structure and ground state.", "r²SCAN puts the magnetic metals Cr, Fe and Co too low in energy beside many of their compounds, so one that has been made can seem unstable, most of all where that element is among its competing phases.", "r²SCAN can give a metal moments that are too large, or that the real one lacks, and can choose the wrong order."], "caution": "The crystal's structure or ground state is in some doubt; see the notes after the results.", "values": {"is_altermagnet": false, "largest_spin_moment_within_a_sphere_μB": 2.22, "best_other_order_less_best_altermagnet_meV_per_magnetic_atom": -136}, "structure": {"cell": {"a": 3.907, "b": 6.494, "c": 12.787}, "sites": [["Zr", "2a", 0, 0, 0], ["Zr", "4j", 0.5, 0, 0.3739], ["Fe", "8l", 0, 0.3146, 0.3253], ["Si", "4h", 0, 0.1907, 0.5], ["Si", "4i", 0, 0, 0.2203]], "relaxed_in": "r²SCAN", "starting_structure": "a calculated one from the Alexandria database"}, "ground_state": {"method": "r²SCAN", "program": "dft", "energy_above_hull_meV_per_atom": 19, "magnetic_order": "antiferromagnetic"}, "notes_on_the_results": {"notes": ["In the calculated order, spins are parallel out to 2.41 Å, and opposed in half of the Fe–Fe pairs at 2.87 Å and in all at 3.91 Å. The real crystal's pattern can be another.", "It isn't an altermagnet, since a translation takes one spin's atoms to the other's, which makes the two spins' bands the same at every k-point. Of the orders that were searched, the best altermagnet lies 136 meV per Fe higher. That compares the best order of each sort on the structure and k-points of the search's rougher runs, and so leaves out what each gains by relaxing.", "The remaining notes are on the crystal's structure and ground state.", "In its magnetic order, a distortion shifts atoms by up to 0.02 Å, which is averaged out in the structure that is given."]}}